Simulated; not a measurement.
{"fragment": "CO2", "formula": "CO2", "face": "TaSi₂(10-12)", "about": "Part of a network of reactions for the thermal atomic layer deposition of TaSi2 on itself. The slab was cut from the crystal at rev-vdW-DF2's lattice (a = 4.800, c = 6.586 Å), and is 7.6 Å thick, with its lowest 52% of atoms held and Si outermost. In rev-vdW-DF2 it had the lowest surface energy of 24 endings of 6 low-index faces that aren't polar, each in its smallest cell, at chemical potentials midway between those of the film's equilibria with its two neighbouring solids. In rev-vdW-DF2's tests of this slab with Cl, CO and an adatom, a finer k-mesh than the energies' moved an energy of adsorption by up to 0.009 eV (0.6%), a wider cell (where the site was the same) by 0.01 eV (0.7%), and more held layers by 0.06 eV (3.8%), where the percentages are of those energies' mean size.", "method": "Plane-wave PAW DFT. rev-vdW-DF2 made the structures and vibrations, from starts that learned potentials proposed, and r²SCAN+rVV10, optB88-vdW and RPBE are single points on those structures. optB88-vdW is close kin to rev-vdW-DF2, so their agreement shows little, and RPBE has no dispersion, so it binds large fragments too weakly. A star marks what is adsorbed. Each fragment is alone in its cell on a clean face, where a film that grows is crowded and rough. Energies are electronic, with no zero-point energy unless they say so. The slab is Ta27Si60, with its lowest 45 atoms held, in a cell of 1.53 nm² by 22.5 Å, with a dipole correction. Its k-mesh is 2×2 shifted for structures and 3×3 shifted for energies, which are extrapolated from a Gaussian smearing of 0.2 eV. Each energy had a search for lower electronic states. rev-vdW-DF2's also tested for a magnet, and the other methods have spin only where it found one. Free molecules and solids were relaxed in rev-vdW-DF2 too, in cells and meshes of their own, and each method has one cutoff for them and the slab. Atoms count as bonded within 1.22 times the sum of their covalent radii plus 0.1 Å, and hollows of different stacking aren't told apart. Wavenumbers are with the slab held still, so by the reduced mass the stretch of a bond to one of its atoms is too low, by up to about half where that atom is much the lighter.", "search": "The learned potential PET-MAD relaxed 112 starts, which were made by docking it at random sites. It then tried 64 changes to the lowest. Another learned potential relaxed 144 more starts. DFT relaxed 5 of the proposed structures.", "known_errors": ["Against 9 binding energies of H, O and small molecules on Ru, Rh and Ir, derived from measurements, the mean absolute error was 0.33 eV (29% of the mean size) in rev-vdW-DF2, 0.49 (43%) in r²SCAN+rVV10, 0.33 (29%) in optB88-vdW and 0.29 (25%) in RPBE. In rev-vdW-DF2, all of them were too strong. RPBE's error is mostly that of NH₃ and two alkanes, which it binds too weakly or not at all. In rev-vdW-DF2, 7 differences between them of over 0.2 eV (0.61 on average) were 25% off, and 100% had the right sign. So rev-vdW-DF2 missed our pass mark (0.2 eV and 25%, with differences under 50% off and 85% right in sign). Trends between faces are barely tested. No measured case had a halogen, a precursor or a large ligand, or was on Mo or a compound.", "A random 75 early fragments were searched again, about three times as hard and from another seed. In rev-vdW-DF2 that found a state over 0.1 eV lower (3% of a mean formation energy) in 6 of them, by at most 0.8 eV. The larger ones among them had had about 50 to 65 starts on PET-MAD, where later ones have 112."], "first_starts_that_became_something_else_on_PET-MAD": {"CO* + O*": 18}, "adsorption_energy_eV": {"reaction": "CO2(g) → CO2*", "rev-vdW-DF2": -0.66, "r²SCAN+rVV10": -0.78, "optB88-vdW": -0.71, "RPBE": 0.28, "range": "1.06 eV, 174% of their mean size (0.12 eV without RPBE)", "signs": "differ, but only by RPBE's"}, "formation_energy_eV": {"reaction": "2 H2O(g) + CH4(g) → CO2* + 4 H2(g)", "rev-vdW-DF2": 1.33, "r²SCAN+rVV10": 1.54, "optB88-vdW": 1.17, "RPBE": 2.29, "range": "1.12 eV, 71% of their mean size (0.37 eV without RPBE)", "signs": "agree"}, "desorption": {"about": "Whole, by detailed balance with an ideal gas, assuming that every collision sticks with no barrier, on 15 sites a nm². It may react sooner. The adsorbate's atoms vibrate harmonically on a rigid slab, with imaginary modes and those under 50 cm⁻¹ raised to that, which understates the entropy of what is loosely bound.", "°C": [200, 300, 400], "rev-vdW-DF2_zero_point_change_on_adsorbing_eV": 0.0, "free_energy_of_adsorption_at_10_Pa_eV": {"rev-vdW-DF2": [0.55, 0.8, 1.05], "r²SCAN+rVV10": [0.42, 0.68, 0.93], "optB88-vdW": [0.5, 0.75, 1.01]}, "log10_rate_constant_per_s": {"rev-vdW-DF2": [9.9, 11.1, 11.9], "r²SCAN+rVV10": [8.6, 10.0, 11.0], "optB88-vdW": [9.4, 10.7, 11.5], "range": [1.3, 1.1, 0.9]}, "unbound_at_this_structure_or_too_weakly_bound_for_a_rate_in": ["RPBE"]}, "in_rev-vdW-DF2": {"bonded": "O to 1 Ta; C to 1 Si and 2 Ta; O to 1 Si", "bonds_to_the_slab_Å": {"O1–Ta(s)": [2.08], "C2–Ta(s)": [2.24, 2.58], "C2–Si(s)": [2.38], "O3–Si(s)": [1.73]}, "own_bonds_Å": {"O1–C2": 1.29, "C2–O3": 1.36}, "bader_charge_e": -1.59, "bader_charges_e": {"O1": -1.14, "C2": 0.86, "O3": -1.3}, "work_function_eV": {"clean": 4.94, "with_it": 5.04}, "d_band_centre_of_the_bonded_atoms_when_clean_eV": 0.59, "largest_move_of_a_slab_atom_Å": 1.4, "wavenumbers_cm-1": "145 207 275 343 459 518 762 1014 1248", "poses_and_their_eV_above_it_on_the_structures_mesh": [["O to 1 Ta; C to 1 Si and 2 Ta; O to 1 Si", 0.0], ["O to 2 Ta; C to 1 Si", 0.08], ["O to 1 Si; C to 1 Ta", 0.15], ["O to 1 Ta; C to 1 Si", 0.19]], "structure_Å": "O1 0.00 0.00 0.71; C2 -1.22 -0.18 0.32; O3 -1.88 -1.07 1.10; Ta(s) 0.90 -0.38 -1.13; Ta(s) -2.16 0.69 -1.52; Si(s) -2.84 -1.88 -0.09"}, "doubts": ["Some of these results are doubtful; see the notes after them."], "notes_on_the_results": {"doubts": ["It moves an atom of the slab by 1.4 Å, so it doesn't simply lie on the face as that was cut.", "In DFT 1 of its 5 starts didn't stay whole, and the lowest of those became CO* + O*, so this minimum may be a high and short-lived one, whose energy is no guide to how strongly the face binds it."]}, "run_times": ["a search for a fragment's poses with the learned potential PET-MAD (90 atoms): 370 s on 16 vCPUs (AMD EPYC).", "relaxations with a learned potential, and not DFT (90 atoms): 19 s on one shared H100.", "rev-vdW-DF2 relaxation of a slab, 6 runs (87 to 90 atoms): 36 to 216 s each on 16 vCPUs (AMD EPYC).", "rev-vdW-DF2 single point on a slab, with a search for lower electronic states, 4 runs (87 to 90 atoms): 24 to 1,032 s each on 16 vCPUs (AMD EPYC, Intel Xeon).", "r²SCAN+rVV10 single point on a slab, with a search for lower electronic states, 2 runs (87 to 90 atoms): 109 to 152 s each on 16 vCPUs (AMD EPYC).", "optB88-vdW single point on a slab, with a search for lower electronic states, 2 runs (87 to 90 atoms): 45 to 169 s each on 16 vCPUs (AMD EPYC, Intel Xeon).", "RPBE single point on a slab, with a search for lower electronic states, 2 runs (87 to 90 atoms): 39 to 54 s each on 16 vCPUs (AMD EPYC).", "rev-vdW-DF2 force constants of an adsorbate by finite differences in the DFT code (90 atoms): 706 s on 16 vCPUs (Intel Xeon)."]}